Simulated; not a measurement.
{"film": "amorphous In–Ga–Zn oxide (In:Ga:Zn = 3:2:1)", "defect": "an oxygen vacancy", "method": "Plane-wave PAW DFT in VASP 6.6.1, with the potentials In_d, Ga_d_GW, Zn, O and H, at 450 eV, in a periodic amorphous cell of about 72 metal atoms, made self-consistent at the one k-point (¼, ¼, ¼). Each run begins with a rough one in PBEsol, which in a charged cell gives a BRMIX warning, as it starts from neutral atoms. Every run is a single point at a structure that r²SCAN relaxed in our DFT code, in a cell that a learned potential had quenched. A defect's structure is a minimum from a search about one site. It needn't be the lowest there, nor its charge the stable one. The cell has one defect for about 100 O, and a uniform background cancels any charge. Its O are matched to the perfect film's by the least movement, which also names any vacant site, and a distance from the defect is from the nearest of that site and its H. r²SCAN and LAK are meta-GGAs, and HSE06 is a screened hybrid. A quadrupole coupling, as NMR sees it, is C_Q = eQV_zz/h, where V_zz is the largest principal value in size of the electric field gradient at the nucleus, with the atoms at rest and no spin. η is that tensor's asymmetry, from 0 to 1, and near 1 the sign of C_Q means little. Q is 2.85783 for ²H, −25.58 for ¹⁷O, 772 for ¹¹⁵In, 107 for ⁷¹Ga and 122 for ⁶⁷Zn, in mb (Pyykkö, Mol. Phys. 116, 1328, 2018), the last good to 8%. The cores are frozen, so their polarisation is left out. The atoms described are any H, any hydroxyl's O, the nearest metal to any H on metal and, where electrons are trapped, the nearby metal or pair of metals whose spheres gain most s electrons in r²SCAN. Beside an H, those must also match the metals that hold the electrons in our DFT code. If that leaves no O or no metal, the most changed one is added, which is that within 4 Å whose 1s level the defect moves most, up or down. In, Ga and Zn count as bonded to O within 2.65, 2.35 and 2.5 Å, and to H within 2.45, 2.2 and 2.25, and H to O within 1.3.", "film's_making": "The film is modelled by 8 cubic, periodic and stoichiometric cells of 174 atoms, with no surface and no hydrogen of their own. A learned potential cooled each from a melt, at 10 K/ps from 1,900 to 700 K, at no pressure. r²SCAN relaxed the cells to zero pressure, though a cube keeps a shear stress of about 1 GPa, and aged them: it put a vacancy (neutral, and +2) or a proton at each O, or a hydride beside each metal atom, relaxed, undid that and relaxed again, and kept any form that was over 0.04 eV lower with no O–O or metal–metal bond. A wider search can still find lower ones. A sputtered or ALD film isn't made so, and its structure may differ.", "known_errors": "Against PySCF's r²SCAN with all electrons in 11 small molecules, the gradients at In, Ga and Zn were on average 10 to 12% too small with the usual potentials, and 2 to 4% with semicore ones, which free the next s and p shells. With either they were about 4% too small at O, and 3% too large at H. In four cells of amorphous InGaZnO₄, semicore potentials raised In's by 10%, Ga's by 9% and Zn's by 4%. No value here is corrected for that. In five defects' cells with the usual potentials, a cutoff of 600 eV or four k-points moved an element's in r²SCAN by under 1% on average. No larger cell was tried, and no second code has repeated a film.", "lab_check": "Against seven measured couplings of Zn, Ga and O in crystalline oxides and hydroxides, r²SCAN's median miss was 20%, which misses our bar of 15%, LAK's 20% and HSE06's 18%. r²SCAN's were 20 to 26% too small at three Ga, 43% at the one Zn, and up to 17% too large at three O. With semicore potentials, which we tried afterwards, its median miss was 18%. We found none at In or H, or in a film.", "series": "Quadrupole couplings: oxygen vacancies in amorphous In–Ga–Zn oxide (In:Ga:Zn = 3:2:1)", "cell": {"name": "cell 6, site 108", "atoms_with_no_defect": "In36 Ga24 Zn12 O102", "side_Å": 13.09, "film's_density_g/cm³": 6.15}, "charge": "+2", "metals_about_the_vacant_site_in_the_perfect_film": "InGa2", "atoms_within_4_Å_of_the_defect_or_described_below,_by_their_numbers_in_this_cell,_xyz_in_Å": "the vacant site: 0.00 0.00 0.00; O 122: 0.83 -0.25 1.16; Ga 49: -1.00 -0.69 1.23; In 17: 1.94 -1.28 -0.33; O 136: -2.35 -0.41 -0.03; O 115: 1.41 0.11 -2.31; O 88: -1.45 2.13 1.01; O 128: 1.60 2.35 0.59; Ga 41: 1.83 1.16 2.00; Ga 55: -0.06 2.95 0.13; O 137: 0.58 -2.60 -1.33; O 168: -1.13 -2.55 1.42; O 143: 0.02 2.85 -1.73; O 93: -1.54 -0.34 2.95; In 3: 0.18 -1.47 -3.17; In 29: -3.08 1.73 -0.35; O 109: 3.49 0.06 -0.69; Zn 65: 0.62 1.58 -3.45; In 0: -0.96 -3.81 -0.31", "about_this_form": ["A wider search in r²SCAN has since found a lower form at this site and charge."], "nuclei": [{"nucleus": "¹⁷O of atom 122", "is": "the most changed O within 4 Å", "neighbours_(and_how_many_O_each_metal_has)": "Ga at 1.88 Å (4 O), Ga at 1.93 Å (4 O), In at 2.13 Å (6 O)", "from_the_defect_Å": 1.45, "in_the_perfect_film": "Ga at 1.85 Å (4 O), Ga at 1.88 Å (4 O), In at 2.20 Å (5 O)", "moved_from_there_Å": 1.43, "in_the_perfect_film_in_r²SCAN": {"C_Q_MHz": 5.5, "η": 0.54}, "C_Q_MHz": {"r²SCAN": 6.35, "LAK": 5.93, "HSE06": 6.59}, "η": {"r²SCAN": 0.54, "LAK": 0.58, "HSE06": 0.51}}, {"nucleus": "⁶⁷Zn of atom 65", "is": "the most changed metal within 4 Å", "neighbours": "O at 2.01, 2.02, 2.04, 2.15 and 2.22 Å; nearest metal Ga at 2.96 Å", "from_the_defect_Å": 3.84, "in_the_perfect_film": "O at 1.97, 2.01, 2.06, 2.10 and 2.16 Å; nearest metal Ga at 3.01 Å", "moved_from_there_Å": 0.09, "in_the_perfect_film_in_r²SCAN": {"C_Q_MHz": -17.7, "η": 0.99}, "C_Q_MHz": {"r²SCAN": 19.3, "LAK": 19.7, "HSE06": 19.5}, "η": {"r²SCAN": 0.78, "LAK": 0.79, "HSE06": 0.81}}], "other_atoms_within_4_Å": {"columns": "the atom (and its neighbours), its distance from the defect in Å, C_Q in MHz in the perfect film in r²SCAN, the same here in r²SCAN, LAK and HSE06, and η here in r²SCAN", "rows": ["Ga 49 (4 O) 1.73 -12.5 -8.9 -8.8 -9.1 0.83", "In 17 (6 O, was 5 O) 2.35 -187 -140 -140 -146 0.54", "O 136 (InGa2) 2.39 5.04 4.95 4.56 5.19 0.53", "O 115 (In2GaZn, was InGaZn) 2.71 4.60 4.49 -4.27 4.66 0.99", "O 88 (In2Ga) 2.77 4.69 -3.05 -2.94 -3.15 0.94", "O 128 (InGa2) 2.90 5.71 5.10 4.76 5.29 0.12", "Ga 41 (4 O) 2.95 10.3 20.1 20.0 20.9 0.50", "Ga 55 (4 O) 2.95 16.4 -13.1 -13.0 -13.5 0.97", "O 137 (In3Zn) 2.98 -2.14 -1.92 -1.79 -2.08 0.90", "O 168 (In2Ga) 3.13 4.12 4.63 4.35 4.87 0.35", "O 143 (GaZn3) 3.34 -3.20 3.79 3.62 3.87 0.46", "O 93 (In2GaZn, was InGaZn) 3.34 3.79 2.62 2.35 2.81 0.57", "In 3 (5 O) 3.50 -94 -87 -87 -93 0.60", "In 29 (5 O) 3.55 -280 -299 -295 -317 0.18", "O 109 (In2Ga) 3.55 5.86 5.84 5.44 6.09 0.21", "In 0 (5 O) 3.94 -145 -177 -176 -189 0.74"]}, "run_times": ["r²SCAN ground state, with core levels and field gradients, in VASP, 2 runs (173 to 174 atoms): 489 to 574 s each on 16 vCPUs (Intel Xeon).", "LAK ground state, with core levels and field gradients, in VASP (173 atoms): 823 s on 16 vCPUs (Intel Xeon).", "HSE06 ground state, with core levels and field gradients, in VASP (173 atoms): 2,509 s on 16 vCPUs (AMD EPYC)."]}